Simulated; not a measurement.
{"series": "Ions by the loss of H from TiH2Fₙ, in the gas", "what_changes": "the number of F ligands, n", "about": "These values are gathered from the members' own records, and the series may have further members that aren't given here. A pair of members is compared in the methods that have both. The methods disagree on it if two put it in opposite orders, each by more than any stated margin, and it's otherwise too close to tell if one is within that margin. Signs are counted likewise. A percentage is null where the mean size is within the margin. Agreement between methods doesn't show that they're right.", "quantities": [{"quantity": "the threshold at 0 K of dissociative attachment, with the electron on what is lost, in eV", "methods_and_checks": ["A threshold is the least energy that an electron has to bring for the parts at rest, with no barrier or resonance calculated, and a negative one means that the step gives out energy. Single points in PySCF, in a triple-zeta basis with diffuse functions (quadruple zeta for CCSD(T)), on ωB97X-D3(BJ) structures, with a shared spin–orbit shift and, unless the value is vertical, zero-point energy. A member may never have been made. Each ion has the lowest form that any start reached. Other isomers weren't searched for, and may lie lower. Thresholds of attachment aren't checked against measurements."], "members": [{"member": "e⁻ + TiH2 → TiH + H⁻", "ωB97M-V": 1.99, "PBE0-D3(BJ)": 1.96, "r²SCAN-D4": 1.91, "B2GP-PLYP-D3(BJ)": 2.14, "CCSD(T)": 2.07}, {"member": "e⁻ + TiH2F → TiHF + H⁻", "note": "In ωB97M-V, TiH2F slid away from the electronic state that it started in.", "ωB97M-V": 1.91, "PBE0-D3(BJ)": 1.96, "r²SCAN-D4": 1.97, "B2GP-PLYP-D3(BJ)": 2.1, "CCSD(T)": 2.07}, {"member": "e⁻ + TiH2F2 → TiHF2 + H⁻", "ωB97M-V": 1.57, "PBE0-D3(BJ)": 1.69, "r²SCAN-D4": 1.86, "B2GP-PLYP-D3(BJ)": 1.81, "CCSD(T)": 1.72}], "agreement": {"margin": 0.05, "all methods": {"on_each_member's_sign": {"agree": 3, "disagree": 0}, "on_each_pair's_order": {"agree": 1, "disagree": 1, "too_close_to_tell": 1}}, "PBE0-D3(BJ) against ωB97M-V": {"on_each_member's_sign": {"agree": 3, "disagree": 0}, "on_each_pair's_order": {"agree": 2, "disagree": 0, "too_close_to_tell": 1}, "mean_difference": 0.0467, "mean_absolute_difference_as_percent_of_the_mean_size": 3.7, "mean_absolute_difference_in_changes_between_members_as_percent_of_their_mean_size": 35.7}, "r²SCAN-D4 against ωB97M-V": {"on_each_member's_sign": {"agree": 3, "disagree": 0}, "on_each_pair's_order": {"agree": 1, "disagree": 1, "too_close_to_tell": 1}, "mean_difference": 0.09, "mean_absolute_difference_as_percent_of_the_mean_size": 7.9, "mean_absolute_difference_in_changes_between_members_as_percent_of_their_mean_size": 88.1}, "B2GP-PLYP-D3(BJ) against ωB97M-V": {"on_each_member's_sign": {"agree": 3, "disagree": 0}, "on_each_pair's_order": {"agree": 2, "disagree": 0, "too_close_to_tell": 1}, "mean_difference": 0.193, "mean_absolute_difference_as_percent_of_the_mean_size": 10.6, "mean_absolute_difference_in_changes_between_members_as_percent_of_their_mean_size": 21.4}, "CCSD(T) against ωB97M-V": {"on_each_member's_sign": {"agree": 3, "disagree": 0}, "on_each_pair's_order": {"agree": 2, "disagree": 0, "too_close_to_tell": 1}, "mean_difference": 0.13, "mean_absolute_difference_as_percent_of_the_mean_size": 7.1, "mean_absolute_difference_in_changes_between_members_as_percent_of_their_mean_size": 19.0}}}, {"quantity": "the threshold at 0 K of dissociative ionisation, in eV", "methods_and_checks": ["A threshold is the least energy that an electron has to bring for the parts at rest, with no barrier or resonance calculated, and a negative one means that the step gives out energy. Single points in PySCF, in a triple-zeta basis with diffuse functions (quadruple zeta for CCSD(T)), on ωB97X-D3(BJ) structures, with a shared spin–orbit shift and, unless the value is vertical, zero-point energy. A member may never have been made. Each ion has the lowest form that any start reached. Other isomers weren't searched for, and may lie lower. The check that follows covers only the members that are marked as within it. On 16 measured thresholds of dissociative ionisation (of halomethanes, three hydrides and three carbonyls), ωB97M-V is off by a mean of 0.25 eV (2.1%), which passes the limit of 3% that was set beforehand, as do its trends."], "members": [{"member": "e⁻ + TiH2 → TiH⁺ + H + 2 e⁻", "ωB97M-V": 9.25, "PBE0-D3(BJ)": 9.24, "r²SCAN-D4": 9.44, "B2GP-PLYP-D3(BJ)": 9.18, "CCSD(T)": 9.35}, {"member": "e⁻ + TiH2F → TiHF⁺ + H + 2 e⁻", "note": "In ωB97M-V, TiH2F slid away from the electronic state that it started in.", "ωB97M-V": 10.28, "PBE0-D3(BJ)": 10.2, "r²SCAN-D4": 10.29, "B2GP-PLYP-D3(BJ)": 10.26, "CCSD(T)": 10.41}, {"member": "e⁻ + TiH2F2 → TiHF2⁺ + H + 2 e⁻", "ωB97M-V": 11.38, "PBE0-D3(BJ)": 11.26, "r²SCAN-D4": 11.25, "B2GP-PLYP-D3(BJ)": 11.31, "CCSD(T)": 11.4}], "agreement": {"margin": 0.05, "all methods": {"on_each_member's_sign": {"agree": 3, "disagree": 0}, "on_each_pair's_order": {"agree": 3, "disagree": 0}}, "PBE0-D3(BJ) against ωB97M-V": {"on_each_member's_sign": {"agree": 3, "disagree": 0}, "on_each_pair's_order": {"agree": 3, "disagree": 0}, "mean_difference": -0.07, "mean_absolute_difference_as_percent_of_the_mean_size": 0.7, "mean_absolute_difference_in_changes_between_members_as_percent_of_their_mean_size": 5.2}, "r²SCAN-D4 against ωB97M-V": {"on_each_member's_sign": {"agree": 3, "disagree": 0}, "on_each_pair's_order": {"agree": 3, "disagree": 0}, "mean_difference": 0.0233, "mean_absolute_difference_as_percent_of_the_mean_size": 1.1, "mean_absolute_difference_in_changes_between_members_as_percent_of_their_mean_size": 15.0}, "B2GP-PLYP-D3(BJ) against ωB97M-V": {"on_each_member's_sign": {"agree": 3, "disagree": 0}, "on_each_pair's_order": {"agree": 3, "disagree": 0}, "mean_difference": -0.0533, "mean_absolute_difference_as_percent_of_the_mean_size": 0.5, "mean_absolute_difference_in_changes_between_members_as_percent_of_their_mean_size": 2.3}, "CCSD(T) against ωB97M-V": {"on_each_member's_sign": {"agree": 3, "disagree": 0}, "on_each_pair's_order": {"agree": 3, "disagree": 0}, "mean_difference": 0.0833, "mean_absolute_difference_as_percent_of_the_mean_size": 0.8, "mean_absolute_difference_in_changes_between_members_as_percent_of_their_mean_size": 5.2}}}, {"quantity": "the threshold at 0 K of dissociative attachment, with the electron on what remains, in eV", "methods_and_checks": ["A threshold is the least energy that an electron has to bring for the parts at rest, with no barrier or resonance calculated, and a negative one means that the step gives out energy. Single points in PySCF, in a triple-zeta basis with diffuse functions (quadruple zeta for CCSD(T)), on ωB97X-D3(BJ) structures, with a shared spin–orbit shift and, unless the value is vertical, zero-point energy. A member may never have been made. Each ion has the lowest form that any start reached. Other isomers weren't searched for, and may lie lower. Thresholds of attachment aren't checked against measurements."], "members": [{"member": "e⁻ + TiH2 → TiH⁻ + H", "ωB97M-V": 2.07, "PBE0-D3(BJ)": 1.98, "r²SCAN-D4": 2.05, "B2GP-PLYP-D3(BJ)": 2.02, "CCSD(T)": 1.96}, {"member": "e⁻ + TiH2F → TiHF⁻ + H", "note": "In ωB97M-V, TiH2F slid away from the electronic state that it started in. The quartet of TiHF⁻ lies too close to its doublet to be sure of its spin. Its own record has more doubts.", "ωB97M-V": 2.0, "PBE0-D3(BJ)": 1.89, "r²SCAN-D4": 1.99, "B2GP-PLYP-D3(BJ)": 2.05, "CCSD(T)": 2.04}, {"member": "e⁻ + TiH2F2 → TiHF2⁻ + H", "ωB97M-V": 1.19, "PBE0-D3(BJ)": 1.12, "r²SCAN-D4": 1.48, "B2GP-PLYP-D3(BJ)": 1.26, "CCSD(T)": 1.37}], "agreement": {"margin": 0.05, "all methods": {"on_each_member's_sign": {"agree": 3, "disagree": 0}, "on_each_pair's_order": {"agree": 2, "disagree": 1}}, "PBE0-D3(BJ) against ωB97M-V": {"on_each_member's_sign": {"agree": 3, "disagree": 0}, "on_each_pair's_order": {"agree": 3, "disagree": 0}, "mean_difference": -0.09, "mean_absolute_difference_as_percent_of_the_mean_size": 5.1, "mean_absolute_difference_in_changes_between_members_as_percent_of_their_mean_size": 4.5}, "r²SCAN-D4 against ωB97M-V": {"on_each_member's_sign": {"agree": 3, "disagree": 0}, "on_each_pair's_order": {"agree": 3, "disagree": 0}, "mean_difference": 0.0867, "mean_absolute_difference_as_percent_of_the_mean_size": 6.1, "mean_absolute_difference_in_changes_between_members_as_percent_of_their_mean_size": 35.2}, "B2GP-PLYP-D3(BJ) against ωB97M-V": {"on_each_member's_sign": {"agree": 3, "disagree": 0}, "on_each_pair's_order": {"agree": 2, "disagree": 0, "too_close_to_tell": 1}, "mean_difference": 0.0233, "mean_absolute_difference_as_percent_of_the_mean_size": 3.2, "mean_absolute_difference_in_changes_between_members_as_percent_of_their_mean_size": 13.6}, "CCSD(T) against ωB97M-V": {"on_each_member's_sign": {"agree": 3, "disagree": 0}, "on_each_pair's_order": {"agree": 2, "disagree": 1}, "mean_difference": 0.0367, "mean_absolute_difference_as_percent_of_the_mean_size": 6.3, "mean_absolute_difference_in_changes_between_members_as_percent_of_their_mean_size": 33.0}}}]}